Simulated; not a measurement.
{"formula": "NbMo3", "space_group": "Fm-3m", "property": "relaxed structure and formation energy", "method": {"name": "r²SCAN", "program": "dft", "known_error": "On alloys and other crystals with few anions or none in our tests, it missed measured formation enthalpies by 0.05 eV per atom and volumes by 1.5% on average. Its competing phases and elements may have used any of our builds. Put on one zero, their energies agreed within 0.13 meV per atom in nine of ten, but about one magnetic run in fifty ended in another state."}, "notes": ["A learned potential took the relaxation's first steps, and DFT finished it. No distortion of lower symmetry was looked for, except any that an order of spins or orbitals brings, so the crystal may be unstable against one.", "The hull is built from a list of measured and predicted phases of these elements, in the same method. Most of those were relaxed by a learned potential and then loosely by DFT, which in a few left the potential's cell as it was.", "In our tests the cohesive energies of 22 transition metals missed by 0.4 eV per atom on average, and a compound carries its elements' errors in proportion.", "The states at the Fermi level are averaged over about 0.1 eV.", "A label such as Mo1 counts that element's sites, in the structure's order.", "The formation energy is relative to bcc Nb and bcc Mo.", "Our list of phases has no other structure of this formula, so none was compared."], "structure": {"cell": {"a": 6.366}, "sites": [["Nb", "4a", 0, 0, 0], ["Mo", "4b", 0.5, 0.5, 0.5], ["Mo", "8c", 0.25, 0.25, 0.25]], "relaxed_in": "r²SCAN", "before_relaxation": {"source": "a calculated one from the Open Quantum Materials Database", "space_group": "Fm-3m", "cell": {"a": 6.391}, "sites": [["Nb", "4a", 0, 0, 0], ["Mo", "4b", 0.5, 0.5, 0.5], ["Mo", "8c", 0.25, 0.25, 0.25]]}}, "values": {"formation_energy_eV_per_atom": -0.089, "energy_above_hull_meV_per_atom": 0, "cohesive_energy_eV_per_atom": 5.92, "band_gap_eV": 0.0, "states_at_fermi_level_per_eV_per_atom": 0.53, "unenhanced_sommerfeld_coefficient_mJ_per_K2_per_mol_of_atoms": 1.24, "density_g_per_cm3": 9.8, "volume_Å3_per_atom": 16.12, "magnetic_order": "none", "dimensions_of_bonding": 3, "is_polar": false, "nearest_neighbours_Å": {"Mo–Mo": 2.76, "Nb–Mo": 2.76}, "neighbours": {"Nb": "14 Mo (8 at 2.76 and 6 at 3.18 Å)", "Mo1": "8 Mo at 2.76 Å and 6 Nb at 3.18 Å", "Mo2": "10 Mo (4 at 2.76 and 6 at 3.18 Å) and 4 Nb at 2.76 Å"}, "lowest_mixture_of_other_formulas": [{"formula": "NbMo5", "space_group": "Cmmm", "share_of_atoms": 0.5, "formation_energy_eV_per_atom": -0.061, "structure_is_from": "Alexandria"}, {"formula": "NbMo2", "space_group": "I4/mmm", "share_of_atoms": 0.5, "formation_energy_eV_per_atom": -0.114, "structure_is_from": "OQMD"}], "energy_above_that_mixture_meV_per_atom": -1}, "notes_on_the_results": {"notes": ["The relaxed crystal is itself among the listed phases, one from OQMD.", "No lower state came from starting with parallel spins."]}, "run_times": {"relaxation_and_ground_state": ["The learned potential PET-MAD, first guess at the structure, which DFT may not use (4 atoms): 14 s on 4 vCPUs (AMD EPYC).", "r²SCAN single point, 4 runs (4 atoms): from 4 s (5×5×5 k-mesh, spin-polarised) to 5 s (8×8×8 k-mesh, spin-polarised, light settings) on 4 vCPUs (AMD EPYC), summing to 18 s.", "r²SCAN relaxation, 2 runs (4 atoms): 6 s (8×8×8 k-mesh, 5 steps) and 10 s (15×15×15 k-mesh, 4 steps) on 4 vCPUs (AMD EPYC).", "r²SCAN single point with band energies (4 atoms, 9×9×9 k-mesh, bands at 132 k-points): 6 s on 4 vCPUs (AMD EPYC).", "Together these used 3.6 vCPU-minutes."]}}